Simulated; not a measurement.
{"formula": "BaCd2As2", "space_group": "P-3m1", "property": "Seebeck coefficient against doping and temperature", "of": {"carriers": "holes"}, "method": {"name": "Boltzmann equation at a constant relaxation time, on r²SCAN's bands with spin–orbit coupling and without rVV10", "program": "The DFT code and BoltzTraP2 26.3.1", "known_error": "In our tests on 18 doped crystals with gaps under 1 eV in r²SCAN, it missed 76 measured coefficients by 24 μV/K in the median, and nine in ten by under 100."}, "notes": ["BoltzTraP2 interpolated the bands from 173 k-points that symmetry leaves distinct, and misses further points near the edges by about 2 meV.", "Each mass is that of one parabolic band with as many holes and the same conductivity or Seebeck coefficient. Those are of the holes alone, and count the undoped crystal's own among them.", "The values without an axis are for grains of all orientations side by side.", "While one sign of carrier conducts, the coefficient depends on how the relaxation time changes with energy, and not on its length. The second set of values has scattering in proportion to the density of states, which in doped crystals missed measurements by more, nearly always falling short, and sometimes had the wrong sign.", "Doping only moves the Fermi level in the static crystal's bands, which is crude at 10²¹ per cm³. Phonon drag and polarons are left out, and whether the crystal can be so doped or so heated isn't calculated."], "caution": "Some of these results are doubtful; see the notes after them.", "structure": {"cell": {"a": 4.521, "c": 7.688}, "sites": [["Ba", "1a", 0, 0, 0], ["Cd", "2d", "1/3", "2/3", 0.3708], ["As", "2d", "1/3", "2/3", 0.7367]], "relaxed_in": "r²SCAN+rVV10", "starting_structure": "a calculated one from the Materials Project"}, "values": {"net_doping_per_cm3": [1e+18, 1e+19, 1e+20, 1e+21], "seebeck_coefficient_microvolt_per_K": {"300 K": [374, 210, 94, 40], "600 K": [522, 335, 172, 75], "900 K": [129, 402, 234, 106]}, "seebeck_coefficient_with_scattering_by_density_of_states_microvolt_per_K": {"300 K": [248, 92, 43, 16], "600 K": [389, 209, 83, 28], "900 K": [-90, 269, 128, 40]}, "seebeck_coefficient_by_axis_microvolt_per_K": {"a": {"300 K": [362, 200, 92, 40], "600 K": [512, 327, 168, 75], "900 K": [38, 393, 231, 106]}, "c": {"300 K": [424, 244, 100, 39], "600 K": [550, 356, 182, 74], "900 K": [540, 427, 243, 105]}}, "conductivity_over_relaxation_time_1e18_per_ohm_m_s": {"300 K": [0.079, 0.69, 5.8, 46], "600 K": [0.061, 0.6, 5.5, 45], "900 K": [0.11, 0.55, 5.1, 44]}, "conductivity_over_relaxation_time_by_axis_1e18_per_ohm_m_s": {"a": {"300 K": [0.095, 0.81, 6.3, 47], "600 K": [0.069, 0.66, 5.9, 47], "900 K": [0.14, 0.59, 5.5, 46]}, "c": {"300 K": [0.045, 0.46, 4.8, 42], "600 K": [0.047, 0.47, 4.7, 42], "900 K": [0.061, 0.46, 4.5, 40]}}, "undoped_seebeck_coefficient_microvolt_per_K": {"600 K": -332, "900 K": -228}, "undoped_seebeck_coefficient_with_scattering_by_density_of_states_microvolt_per_K": {"600 K": -388, "900 K": -334}, "undoped_seebeck_coefficient_by_axis_microvolt_per_K": {"a": {"600 K": -413, "900 K": -293}, "c": {"600 K": 656, "900 K": 426}}, "undoped_conductivity_over_relaxation_time_1e18_per_ohm_m_s": {"600 K": 0.0075, "900 K": 0.12}, "undoped_conductivity_over_relaxation_time_by_axis_1e18_per_ohm_m_s": {"a": {"600 K": 0.01, "900 K": 0.17}, "c": {"600 K": 0.0017, "900 K": 0.034}}, "undoped_carriers_of_each_sign_per_cm3": {"600 K": 3.2e+16, "900 K": 6.1e+17}, "fermi_level_below_the_valence_band_top_eV": {"300 K": [-0.04, 0.03, 0.14, 0.41], "600 K": [-0.16, -0.04, 0.12, 0.4], "900 K": [-0.29, -0.13, 0.07, 0.38]}, "conductivity_mass_in_electron_masses": {"300 K": [0.36, 0.41, 0.48, 0.62], "600 K": [0.46, 0.47, 0.52, 0.62], "900 K": [0.52, 0.52, 0.55, 0.64]}, "seebeck_mass_in_electron_masses": {"300 K": [0.39, 0.48, 0.72, 1.3], "600 K": [0.64, 0.67, 0.81, 1.3], "900 K": [0.83, 0.84, 0.92, 1.3]}, "highest_power_factor_over_relaxation_time_1e10_W_per_m_K2_s": {"300 K": 7.1, "600 K": 25, "900 K": 49}, "doping_at_that_power_factor_per_cm3": {"300 K": 1e+21, "600 K": 1e+21, "900 K": 1e+21}, "seebeck_coefficient_at_that_power_factor_microvolt_per_K": {"300 K": 40, "600 K": 75, "900 K": 106}, "with_a_coefficient_of_at_least_100_microvolt_per_K": {"highest_power_factor_over_relaxation_time_1e10_W_per_m_K2_s": {"300 K": 5.1, "600 K": 22}, "doping_at_that_power_factor_per_cm3": {"300 K": 9e+19, "600 K": 5e+20}, "seebeck_coefficient_at_that_power_factor_microvolt_per_K": {"300 K": 101, "600 K": 100}}, "gap_of_these_bands_eV": 0.67}, "ground_state": {"method": "r²SCAN+rVV10", "program": "dft", "energy_above_hull_meV_per_atom": 0, "magnetic_order": "none"}, "notes_on_the_results": {"notes": ["The undoped crystal's own electrons and holes change the coefficient by 10 μV/K or more up to 10¹⁹ per cm³ at 900 K, and the second set's often at heavier doping and lower temperature too. Those values hang on the gap, and on giving electrons and holes the same relaxation time. r²SCAN usually makes a gap too narrow. HSE06 gives these bands a gap of 0.88 eV.", "The bands have a gap of 0.67 eV, against a gap of 0.76 eV without spin–orbit coupling.", "Within 0.3 eV of their top, the valence bands have maxima at Γ (one valley) and at Γ (one valley, 0.08 eV lower).", "The undoped values hang on the gap, and the coefficient above all on the assumption that electrons and holes have the same relaxation time. At 600 K they hold only for a perfect crystal, since a real one's defects can outnumber so few carriers. At 300 K the gap is too wide for the sums to give them.", "The highest power factor is sought among the dopings of 10¹⁷ to 10²¹ per cm³ that give the coefficient the carriers' own sign, and leave the Fermi level within 0.5 eV of the gap. At 300, 600 and 900 K it is still rising at one of those limits. At 300 and 600 K its coefficient is under 100 μV/K in size, so the carriers' own conduction of heat would leave a poor thermoelectric.", "The remaining notes are on the crystal's structure and ground state.", "Learned potentials relaxed some other structures of this formula and put them higher, and DFT didn't calculate them, so one may still be lower.", "At its size, the gap in r²SCAN+rVV10 is typically 20 to 40% too narrow, by our tests, and can be under half the real one."]}, "run_times": {"this_property": ["r²SCAN single point, 2 runs (5 atoms): 4 s (75 k-points) and 6 s (320 k-points) on 4 vCPUs (AMD EPYC).", "r²SCAN single point with band energies, 5 runs (5 atoms, 196 k-points): from 5 s (bands at 6 k-points) to 11 s (bands at 118 k-points) on 4 vCPUs (AMD EPYC), summing to 35 s.", "r²SCAN+SOC single point with band energies, 4 runs (5 atoms, 196 k-points): from 7 s (bands at 40 k-points) to 15 s (bands at 72 k-points) on 16 vCPUs (AMD EPYC), summing to 43 s.", "BoltzTraP2, band interpolation and Boltzmann transport (5 atoms, 7 bands, 173 irreducible k-points): 17 s on 4 vCPUs (Intel Xeon).", "BoltzTraP2, band interpolation and search for valleys (5 atoms, 7 bands, 173 irreducible k-points): 16 s on 4 vCPUs (Intel Xeon).", "Together these used 17 vCPU-minutes."]}}